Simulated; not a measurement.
{"formula": "Ca2Mg(BO3)2", "space_group": "R-3m", "property": "elastic stiffness", "method": {"name": "r²SCAN, from the stresses under small strains with the atoms relaxed, at 0 K", "program": "dft", "known_error": "In our tests of r²SCAN on semiconductors and insulators without moments, the bulk modulus was typically 6% from the measured one (167 crystals), and the shear modulus 4%, mostly too high (57)."}, "notes": ["The remaining notes are on the crystal's structure and ground state.", "The gap in r²SCAN is typically 20 to 30% too narrow, by our tests."], "caution": "Some of these results are doubtful; see the notes after them.", "values": {"bulk_modulus_GPa": null, "shear_modulus_GPa": null, "young_modulus_GPa": null, "poisson_ratio": null, "elastically_stable": null, "elastic_constants_GPa": null, "density_g_per_cm3": 3.18}, "structure": {"cell": {"a": 5.052, "c": 15.736}, "sites": [["Ca", "6c", 0, 0, 0.2125], ["Mg", "3a", 0, 0, 0], ["B", "6c", 0, 0, 0.4172], ["O", "18h", 0.1567, 0.8433, 0.5819]], "relaxed_in": "r²SCAN", "starting_structure": "a calculated one from the Open Quantum Materials Database"}, "ground_state": {"method": "r²SCAN", "program": "dft", "energy_above_hull_meV_per_atom": 55, "magnetic_order": "none"}, "notes_on_the_results": {"notes": ["A strain of about 1% moves atoms by up to 0.73 Å, and that cell ends about 47 meV per atom below the relaxed crystal. So the crystal is unstable, or only a small barrier keeps it from a lower structure, and there are no reliable elastic constants. Atoms of the site O move furthest, one of them roughly along [1−1−1], under the strain ε₃ = −1%, ε₄ = −0.8%, ε₅ = +1.3% (x along a and y in the plane of a and b).", "A linear fit to the stresses all the same gives, in GPa, C₁₁ = 54.9, C₁₂ = 84.8, C₁₃ = −55.7, C₃₃ = 63.3, C₄₄ = 83.9, C₁₄ = 66.0 (atoms relaxed under strains of about 1%, x along a and y in the plane of a and b). By those the crystal would be mechanically unstable, but such a fit can't show that it is. These numbers may be far off, and don't count as results.", "That fit includes the lower structure's stress, so its numbers aren't this crystal's.", "The remaining notes are on the crystal's structure and ground state.", "Another structure of this formula, one from OQMD in space group C2/m, lies 48 meV per atom below the crystal."]}, "run_times": {"this_property": ["r²SCAN relaxation in a fixed cell for the elastic constants, 4 runs (11 atoms, 196 k-points, 10 steps): 9 to 17 s each on 16 vCPUs, summing to 56 s."]}}